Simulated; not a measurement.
{"formula": "BaSrCu2Se2F2", "space_group": "P4mm", "property": "point defect", "of": {"defect": "La on Ba's site"}, "method": {"name": "DD-RSH-CAM supercell at one k-point, with the atoms held where r²SCAN left them after a search in PBEsol, and corrected for its size", "program": "VASP 6.6.1, with our DFT code for the band gap and the permittivities, and pydefect 0.10.1 for the correction", "known_error": "Seventeen donors' levels were 0.19 eV from measured ones on average, but the six deeper than 0.1 eV were 0.4 off and the worst 1.7."}, "notes": ["Charges from +1 to −1 were calculated, in a supercell of 64 atoms whose images lie 11.7 Å apart. There, at one mean-value k-point, away from Γ, VASP relaxed ten defect structures with PBEsol, and then, with r²SCAN, the best at each charge that the defect held. A relaxation stops, often at its first step in the second functional, once it is predicted to gain under 4 meV more in the first or 8 meV in the second, and that gain is counted. One that runs out of steps may have up to 50 meV left. The size correction (after Kumagai and Oba) uses a static permittivity of 11.9 to 13.1 by axis.", "Only the nearest neighbours are listed, so longer bonds may be left out.", "The remaining notes are on the crystal's structure and ground state.", "r²SCAN puts Cu's and Ag's filled d levels too high, so such a compound's gap is typically 0.6 to 1.1 eV too narrow, and can close."], "caution": "Some of these results are doubtful; see the notes after them.", "structure": {"cell": {"a": 4.134, "c": 9.022}, "sites": [["Ba", "1a", 0, 0, 0], ["Sr", "1b", 0.5, 0.5, 0.3323], ["Cu", "2c", 0.5, 0, 0.659], ["Se", "1a", 0, 0, 0.501], ["Se", "1b", 0.5, 0.5, 0.8199], ["F", "2c", 0.5, 0, 0.1803]], "relaxed_in": "r²SCAN", "starting_structure": "a calculated one from the Open Quantum Materials Database"}, "values": {"host_band_gap_eV": 3.45, "stable_charges": null, "transition_levels": [{"charges": "+1/0", "above_valence_band_eV": null, "below_conduction_band_eV": null}]}, "ground_state": {"method": "r²SCAN", "program": "our DFT code", "energy_above_hull_meV_per_atom": 6, "magnetic_order": "none"}, "notes_on_the_results": {"notes": ["VASP then ran DD-RSH-CAM on three of the defect's structures and on the perfect cell, with the atoms held. Those are the states that were stable in r²SCAN or might become so, with any other spin that lay lowest in PBEsol but that neither of the two could hold, and the hybrid hasn't tested any other charge. The valence-band top is the perfect cell's highest level, moved by r²SCAN's step from its k-point to the true top, and the gap of 3.4 eV is DD-RSH-CAM's by our DFT code. DD-RSH-CAM's share of exact exchange falls from 100% at short range to 18% at long range, which is the inverse of the crystal's electronic permittivity, and is half way between at 0.4 Å. In our tests DD-RSH-CAM gives Cu₂O its measured gap, but makes those of CuCl, CuBr and CuI 0.5 to 0.8 eV too wide.", "The study in r²SCAN has these doubts. At a charge of 0 the electron settles on La, whose empty 4f levels r²SCAN puts too low, so that charge's energy and levels aren't settled. The hybrid ran only on its structures, so a level beside a charge of 0 isn't settled here either.", "As the Fermi level rises through the gap, the defect's charge seems to go from +1 to 0. (+1/0) isn't settled: at a charge of 0, the study in r²SCAN, with self-interaction taken out, traps its electron, and the hybrid binds it less than that study does, and by under 0.6 eV if at all, on a structure from that study. It isn't known whether the defect can turn negative.", "Counting from the valence-band top, the study from r²SCAN's energies, in HSE06's gap of 2.5 eV, has (+1/0) at 1.93 eV. That puts (+1/0) 0.60 eV below HSE06's conduction-band bottom. That study's energy at a charge of 0 isn't plain r²SCAN's, whose self-interaction tends to spread a carrier. The trapped electron's energy is taken from its orbital, as calculated in the same structure without that carrier. Not all of that study's levels are settled.", "At a charge of +1, it has 4 F at 2.43 Å and 4 Se at 3.23 Å, where Ba had 4 F at 2.63 Å and 4 Se at 3.34 Å.", "With self-interaction taken out, the study in r²SCAN traps an electron 0.60 eV from the conduction-band bottom, at a charge of 0. Methods can differ by half an eV or more on such a carrier, even on one structure.", "Where La has a partly filled d or f shell, its levels are less sure, since its structures and spins come from semilocal functionals, and a hybrid too can misplace such a shell. At a charge of −1 the extra electrons spread widely from each of the search's usual starting structures that settled in PBEsol, whose conduction band lies too low. So four distorted starting structures were relaxed again at a k-point where that band lies 0.39 eV higher. None gave a settled structure with those electrons localised in the gap. A DX centre isn't ruled out.", "These further numbers aren't settled. A state at a charge of 0 isn't counted, since a carrier is bound less than in r²SCAN with its self-interaction taken out. If it is counted, then by DD-RSH-CAM's own states, at +1 and 0, (+1/0) lies 0.28 eV below the conduction-band bottom. The energy of so spread an electron depends on the cell. At its one k-point, the perfect crystal's lowest empty level lies 0.46 eV above the conduction-band bottom, and the electron gains up to 0.31 eV by exchange with itself.", "No starting structure put a second electron into the first one's distortion, so a state with two may lie lower than any here, which would deepen its level or add one."]}, "run_times": {"this_property": ["Our DFT code, r²SCAN DFPT permittivity and Born charges with their ground state (8 atoms, 100 k-points, further k-points of its own for the field's response): 73 s on 4 vCPUs (AMD EPYC).", "Our DFT code, RPA@r²SCAN dielectric matrix at one q-point with its ground state (8 atoms, 4 k-points, 643 empty bands, 150 eV screening cutoff): 7 s on 16 vCPUs (AMD EPYC).", "Our DFT code, DD-RSH-CAM single point (8 atoms, 64 k-points): 43 s on 16 vCPUs (Intel Xeon).", "Our DFT code, r²SCAN single point (8 atoms, 64 k-points): 7 s on 4 vCPUs (Intel Xeon).", "Our DFT code, HSE06 single point (8 atoms, 64 k-points): 15 s on 16 vCPUs (AMD EPYC).", "Our DFT code, r²SCAN single point with band energies (8 atoms, 128 k-points, bands at 4 k-points): 12 s on 4 vCPUs (Intel Xeon).", "Our DFT code, r²SCAN DFPT Γ-point phonons, permittivity and Born charges with their ground state (8 atoms, 100 k-points, further k-points of its own for the field's response): 36 s on 16 vCPUs (AMD EPYC).", "pydefect, finite-size charge corrections, 16 runs: 1 to 3 s each on 4 vCPUs, summing to 27 s.", "Its runs, timed or not, include those on the perfect crystal, and the semilocal search for the defect's structures."]}}